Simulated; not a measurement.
{"title": "S in place of P, by its depth in H-covered GaP(001)-2×2", "sort": "surface segregation", "process": "epitaxy on GaP from the vapour, or its doping, pretreatment or contamination", "equation": "S (deep) + P (shallow) → S (shallow) + P (deep)", "surface": "H-covered GaP(001)-2×2: rows of P dimers. One atom of each dimer bears H.", "series": [{"series": "surface segregation, as the dopant changes (its sublattice: anion sites; crystal: GaP; face: (001)-2×2; cover: H)", "what_changes": "the dopant", "here": "S"}, {"series": "surface segregation, as the crystal changes (dopant: S; its sublattice: anion sites; face: (001)-2×2; cover: H)", "what_changes": "the crystal", "here": "GaP"}], "method": {"slab": "The slab has 15 atomic layers, and was built at the bulk's r²SCAN+rVV10 lattice constants. Its lowest two layers are held, as is the underside's ending of H on three dangling bonds in four. The top's reconstruction and cover were chosen, and weren't tested against others. The dopant was relaxed from the lattice's sites, and from those with four neighbours in the lattice also with one bond stretched. No other form, such as an interstitial, was searched for. For this record DFT relaxed all but the 28 held atoms of the slab's 136 (Ga₅₆P₆₃H₁₆S), in a periodic cell of 10.87 by 10.87 Å at 90° (1.18 nm²) that is 32.5 Å high.", "dft": "Plane-wave PAW DFT in our DFT code, with a cutoff of 510 eV (around which the plane waves fade out), a 2×2 mesh of k-points shifted from Γ by 0.5 and 0.5 of a step, Gaussian smearing of 0.02 eV and a dipole correction. Structures were converged on r²SCAN+rVV10's own forces, to 0.03 eV/Å unless a doubt says otherwise, by our optimiser, in which a learned potential only chooses the next point. Each energy is then a single point with a search for lower electronic states, magnetic ones included. The values in HSE06-D3(BJ), rev-vdW-DF2 and RPBE are such single points on r²SCAN+rVV10's structures, and not those methods' own minima or saddles. RPBE has no dispersion term, so can put a state that dispersion binds, as it does a large adsorbed molecule, far too high. The values on a finer k-mesh are single points on the same structures.", "search": "Each slab was relaxed by DFT from the built lattice, with no search for rebuilt forms, so a lower form may exist."}, "known_errors": ["This sort of step missed our check against measurements. Against 6 measured segregation enthalpies on Si(001) and Ge(001), r²SCAN+rVV10 was off by 0.29 eV on average (53% of their mean size), and too low in 4. On the same structures the error was 0.30 eV (53%) in HSE06-D3(BJ), 0.26 eV (47%) in rev-vdW-DF2, 0.28 eV (51%) in RPBE. Of 9 differences over 0.3 eV between those cases, r²SCAN+rVV10 had the right sign in 8, and was off by 0.39 eV (72%) on average. The references are all one laboratory's, from growth that may not have reached equilibrium, and no compound was checked.", "On our structures, mostly of non-metals, VASP's single points repeated 133 of r²SCAN+rVV10's barriers to 0.008 eV on average (1% of their mean size), and 159 reaction energies to 0.012 eV (1%). A finer k-mesh moved such values by under 0.01 eV on average (under 1%), and by 0.17 eV at most.", "Segregation energies can depend more on the k-mesh than that average, where the dopant gives a carrier. A dopant can also give its carrier to the surface's own states, and its energy then needn't have levelled off by the deep reference's layer.", "Energies are electronic ones, extrapolated to no smearing, with no zero-point, thermal or entropy terms and no spin–orbit coupling. They hold for this slab and coverage, and the slab's size wasn't varied for this case."], "doubts": ["Some of these results are doubtful; see the notes after them."], "values": [{"quantity": "segregation energy to the top atomic layer (a covered site)", "definition": "The neutral slab's energy with the S atom there, less that with it in the ninth atomic layer, so it's negative where the shallower site is favoured. There is one S atom to 118 Å² of the face, so neither state is the dilute bulk's. Where a layer has several such sites, the lowest counts. In a covered site the S atom starts bonded to that site's H.", "eV": {"r²SCAN+rVV10": -0.64, "HSE06-D3(BJ)": -0.73, "rev-vdW-DF2": -0.43, "RPBE": -0.58, "r²SCAN+rVV10 on a finer k-mesh": -0.6}, "agreement": "The slab's 3 methods with dispersion agree on the sign, and span 0.30 eV, or 47% of r²SCAN+rVV10's value. RPBE, without dispersion, has the same sign as r²SCAN+rVV10."}, {"quantity": "segregation energy to the top atomic layer (a threefold site next to one anion)", "definition": "As for the value before, at this site.", "eV": {"r²SCAN+rVV10": -1.0, "HSE06-D3(BJ)": -1.03, "rev-vdW-DF2": -0.79, "RPBE": -0.88, "r²SCAN+rVV10 on a finer k-mesh": -0.95}, "agreement": "The slab's 3 methods with dispersion agree on the sign, and span 0.24 eV, or 24% of r²SCAN+rVV10's value. RPBE, without dispersion, has the same sign as r²SCAN+rVV10."}, {"quantity": "segregation energy to the third atomic layer", "definition": "As for the value before, at this site.", "eV": {"r²SCAN+rVV10": -0.3, "HSE06-D3(BJ)": -0.3, "rev-vdW-DF2": -0.26, "RPBE": -0.36, "r²SCAN+rVV10 on a finer k-mesh": -0.26}, "agreement": "The slab's 3 methods with dispersion agree on the sign, and span 0.04 eV, or 13% of r²SCAN+rVV10's value. RPBE, without dispersion, has the same sign as r²SCAN+rVV10."}, {"quantity": "segregation energy to the fifth atomic layer", "definition": "As for the value before, at this site.", "eV": {"r²SCAN+rVV10": -0.06, "HSE06-D3(BJ)": -0.04, "rev-vdW-DF2": -0.11, "RPBE": -0.18, "r²SCAN+rVV10 on a finer k-mesh": 0.01}, "agreement": "The slab's 3 methods with dispersion agree on the sign, and span 0.07 eV. RPBE, without dispersion, has the same sign as r²SCAN+rVV10."}, {"quantity": "segregation energy to the seventh atomic layer", "definition": "As for the value before, at this site.", "eV": {"r²SCAN+rVV10": -0.02, "HSE06-D3(BJ)": -0.01, "rev-vdW-DF2": -0.05, "RPBE": -0.06, "r²SCAN+rVV10 on a finer k-mesh": -0.01}, "agreement": "The slab's 3 methods with dispersion agree on the sign, and span 0.04 eV."}], "notes": ["HSE06-D3(BJ)'s values are less sure, since the program warned of the state “S in the seventh atomic layer” and the state “S in the ninth atomic layer” (gap may close).", "In HSE06-D3(BJ) the atoms' moments differ much from r²SCAN+rVV10's in the state “S in the seventh atomic layer”."], "states": {"about": "All of these are r²SCAN+rVV10's, unless a key names another method. An atom's number is its place in the cell, and a bonded neighbour is any atom within about 1.3 times the sum of the covalent radii, which at a saddle can be a mere contact. Bader's charges are left out where their basins were doubtful, and on a slab with covalent bonds between like atoms, where their signs can mislead. Löwdin's are on another scale, and are too positive by the electrons that their orbitals miss, as their mean shows. Atoms' moments are Hirshfeld's. A slab's gap and edges are those of the whole thin slab at its k-points, surface states and underside included, so they aren't the material's own. Those points omit Γ, so they can overstate even the slab's gap, and serve only to compare states. The dipole is the whole cell's, and is positive where its positive end is on top.", "each": [{"state": "S in the top atomic layer (a covered site)", "formula": "Ga₅₆P₆₃H₁₆S", "forms_relaxed_by_dft": 1, "bonded_neighbours_Å": {"S4": "H135 1.35, Ga12 2.42, Ga14 2.42"}, "loewdin_charges_e": {"S4": -0.07, "mean of all atoms": 0.03}, "moments_muB": {"cell": 1.0, "P5": 0.77}, "gap_eV": {"r²SCAN+rVV10": 1.06, "HSE06-D3(BJ)": 1.61}, "band_edges_from_the_vacuum_eV": {"r²SCAN+rVV10": {"highest_filled": -5.3, "lowest_empty": -4.24}, "HSE06-D3(BJ)": {"highest_filled": -5.59, "lowest_empty": -3.97}}, "dipole_e_Å": -0.35, "positions_Å": "S4 6.68 4.27 25.87; Ga12 5.32 2.77 24.55; Ga14 8.19 5.64 24.55; H135 7.59 3.36 26.26"}, {"state": "S in the top atomic layer (a threefold site next to one anion)", "formula": "Ga₅₆P₆₃H₁₆S", "forms_relaxed_by_dft": 1, "bonded_neighbours_Å": {"S5": "Ga16 2.28, Ga13 2.28"}, "loewdin_charges_e": {"S5": -0.24, "mean of all atoms": 0.03}, "moments_muB": {"cell": 1.0, "P4": 0.53, "S5": 0.26}, "gap_eV": {"r²SCAN+rVV10": 0.97, "HSE06-D3(BJ)": 1.44}, "band_edges_from_the_vacuum_eV": {"r²SCAN+rVV10": {"highest_filled": -5.19, "lowest_empty": -4.22}, "HSE06-D3(BJ)": {"highest_filled": -5.47, "lowest_empty": -4.03}}, "dipole_e_Å": -0.27, "positions_Å": "S5 4.34 6.62 25.95; Ga13 2.94 5.45 24.58; Ga16 5.51 8.02 24.58"}, {"state": "S in the third atomic layer", "formula": "Ga₅₆P₆₃H₁₆S", "forms_relaxed_by_dft": 4, "bonded_neighbours_Å": {"S19": "Ga30 2.33, Ga27 2.33, Ga13 2.35"}, "loewdin_charges_e": {"S19": -0.17, "mean of all atoms": 0.03}, "moments_muB": {"cell": 1.0, "Ga12": 0.38}, "gap_eV": {"r²SCAN+rVV10": 0.72, "HSE06-D3(BJ)": 0.98}, "band_edges_from_the_vacuum_eV": {"r²SCAN+rVV10": {"highest_filled": -4.17, "lowest_empty": -3.46}, "HSE06-D3(BJ)": {"highest_filled": -4.21, "lowest_empty": -3.24}}, "dipole_e_Å": -0.34, "positions_Å": "Ga13 2.99 5.40 24.57; S19 4.18 4.07 23.04; Ga27 2.77 2.78 21.71; Ga30 5.47 5.48 21.70"}, {"state": "S in the fifth atomic layer", "formula": "Ga₅₆P₆₃H₁₆S", "forms_relaxed_by_dft": 4, "bonded_neighbours_Å": {"S36": "Ga30 2.36, Ga46 2.38, Ga44 2.38, Ga28 2.63"}, "loewdin_charges_e": {"S36": -0.09, "mean of all atoms": 0.03}, "moments_muB": {"cell": 1.0, "Ga28": 0.2}, "gap_eV": {"r²SCAN+rVV10": 0.22, "HSE06-D3(BJ)": 0.38}, "band_edges_from_the_vacuum_eV": {"r²SCAN+rVV10": {"highest_filled": -3.46, "lowest_empty": -3.23}, "HSE06-D3(BJ)": {"highest_filled": -3.39, "lowest_empty": -3.01}}, "dipole_e_Å": -0.33, "positions_Å": "Ga28 8.23 2.72 22.15; Ga30 5.48 5.48 21.73; S36 6.85 4.10 20.39; Ga44 5.45 2.69 19.09; Ga46 8.26 5.51 19.09"}, {"state": "S in the seventh atomic layer", "formula": "Ga₅₆P₆₃H₁₆S", "forms_relaxed_by_dft": 4, "bonded_neighbours_Å": {"S51": "Ga59 2.44, Ga62 2.44, Ga45 2.47, Ga44 2.47"}, "loewdin_charges_e": {"S51": -0.11, "mean of all atoms": 0.03}, "gap_eV": {"r²SCAN+rVV10": 0.0, "HSE06-D3(BJ)": 0.12}, "band_edges_from_the_vacuum_eV": {"HSE06-D3(BJ)": {"highest_filled": -3.15, "lowest_empty": -3.03}}, "dipole_e_Å": -0.29, "positions_Å": "Ga44 5.57 2.65 19.20; Ga45 2.66 5.58 19.20; S51 4.12 4.12 17.84; Ga59 2.71 2.71 16.43; Ga62 5.52 5.52 16.42"}, {"state": "S in the ninth atomic layer", "formula": "Ga₅₆P₆₃H₁₆S", "forms_relaxed_by_dft": 4, "bonded_neighbours_Å": {"S68": "Ga60 2.42, Ga76 2.44, Ga78 2.44, Ga62 2.46"}, "loewdin_charges_e": {"S68": -0.1, "mean of all atoms": 0.03}, "moments_muB": {"cell": 0.98}, "gap_eV": {"r²SCAN+rVV10": 0.06, "HSE06-D3(BJ)": 0.16}, "band_edges_from_the_vacuum_eV": {"HSE06-D3(BJ)": {"highest_filled": -3.11, "lowest_empty": -2.95}}, "dipole_e_Å": -0.3, "positions_Å": "Ga60 8.24 2.72 16.45; Ga62 5.42 5.54 16.53; S68 6.82 4.13 15.08; Ga76 5.42 2.70 13.68; Ga78 8.24 5.55 13.68"}]}, "notes_on_the_results": {"doubts": ["As DFT relaxed the state “S in the top atomic layer (a covered site)”, S4–P5 parted.", "As DFT relaxed the state “S in the top atomic layer (a threefold site next to one anion)”, P4–S5 parted.", "As DFT relaxed the state “S in the fifth atomic layer”, Ga30–S36 formed.", "The slab is bonded otherwise in the state “S in the top atomic layer (a covered site)” than in “S in the ninth atomic layer” (S4–P5 parted), so the energy between them includes that rebuilding.", "The slab is bonded otherwise in the state “S in the top atomic layer (a threefold site next to one anion)” than in “S in the ninth atomic layer” (P4–S5 parted), so the energy between them includes that rebuilding.", "The slab is bonded otherwise in the state “S in the third atomic layer” than in “S in the ninth atomic layer” (Ga12–S19 parted), so the energy between them includes that rebuilding."]}, "run_times": ["r²SCAN+rVV10 relaxation in our DFT code, with the learned potential PET-MAD choosing the steps, 18 runs (136 atoms): 458 to 2,463 s each on 16 vCPUs (AMD EPYC, Intel Xeon).", "r²SCAN+rVV10 single point in our DFT code, with a search for lower electronic states, 18 runs (136 atoms): 254 to 942 s each on 16 vCPUs (AMD EPYC, AMD EPYC 9755, Intel Xeon, Intel Xeon 6975P-C).", "rev-vdW-DF2 single point in our DFT code, with a search for lower electronic states, 6 runs (136 atoms): 205 to 627 s each on 16 vCPUs (AMD EPYC, Intel Xeon).", "RPBE single point in our DFT code, with a search for lower electronic states, 6 runs (136 atoms): 158 to 566 s each on 16 vCPUs (AMD EPYC, Intel Xeon).", "HSE06-D3(BJ) single point in our DFT code, with a search for lower electronic states, 6 runs (136 atoms): 610 to 991 s each on 32 vCPUs (AMD EPYC, Intel Xeon).", "r²SCAN+rVV10 single point in our DFT code, with a search for lower electronic states, 6 runs (136 atoms): 301 to 559 s each on 60 vCPUs (AMD EPYC, Intel Xeon)."]}